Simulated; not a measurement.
{"formula": "Co2Al", "space_group": "Cmmm", "property": "magnetic moments under pressure", "method": {"name": "r²SCAN, from cells of slightly less and more volume with the shape and atoms relaxed, at 0 K", "program": "dft", "known_error": "In our tests of r²SCAN on three strongly magnetic metals, the net moment's fall with pressure was within 12% of the measured one in two of them, but three times too small in YFe₂, and in 29 crystals whose d ln m/d ln V was 1 or more, another meta-GGA found no magnetic order in half, and typically differed by a factor of two in the rest."}, "notes": ["The remaining notes are on the crystal's structure and ground state.", "r²SCAN puts the magnetic metals Cr, Fe and Co too low in energy beside many of their compounds, so one that has been made can seem unstable, most of all where that element is among its competing phases.", "r²SCAN can give a metal moments that are too large, or that the real one lacks, and can choose the wrong order."], "values": {"log_moment_slope_with_log_volume": 0.7, "hydrostatic_bulk_modulus_GPa": 185}, "structure": {"cell": {"a": 4.005, "b": 12.066, "c": 2.838}, "sites": [["Co", "2a", 0, 0, 0], ["Co", "2c", 0.5, 0, 0.5], ["Co", "4i", 0, 0.3388, 0], ["Al", "4j", 0, 0.1688, 0.5]], "relaxed_in": "r²SCAN", "starting_structure": "a calculated one from the Alexandria database"}, "ground_state": {"method": "r²SCAN", "program": "dft", "energy_above_hull_meV_per_atom": 30, "magnetic_order": "ferromagnetic"}, "notes_on_the_results": {"notes": ["With 2% less and more volume (steps of 0.02 in ln V), and the shape and atoms relaxed, in the same magnetic order, the pressure changes by +3.86 and −3.53 GPa, which is a bulk modulus of 185 GPa. Each 1% of volume changes a by 0.33%, b by 0.33% and c by 0.34%.", "The integral of the spin density's size, which is 1.14 μB per atom, changes by −1.40% when squeezed and by +1.38% when stretched, so d ln m/d ln V is 0.70. The net moment changes by −0.028 and +0.028 μB per formula unit."]}, "run_times": {"this_property": ["r²SCAN relaxation in a fixed cell, 6 runs (6 atoms, 1,152 k-points, spin-polarised): from 14 s (4 steps) to 27 s (2 steps) on 16 vCPUs, summing to 2.1 min."]}}